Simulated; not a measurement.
{"formula": "Y2GaGe", "space_group": "Amm2", "property": "magnetic moments under pressure", "method": {"name": "r²SCAN, from cells of slightly less and more volume with the shape and atoms relaxed, at 0 K", "program": "dft", "known_error": "In our tests of r²SCAN on three strongly magnetic metals, the net moment's fall with pressure was within 12% of the measured one in two of them, but three times too small in YFe₂, and in 29 crystals whose d ln m/d ln V was 1 or more, another meta-GGA found no magnetic order in half, and typically differed by a factor of two in the rest."}, "caution": "The crystal's structure or ground state is in some doubt; see the notes after the results.", "values": {"log_moment_slope_with_log_volume": -0.46, "hydrostatic_bulk_modulus_GPa": 79.7}, "structure": {"cell": {"a": 3.985, "b": 4.312, "c": 10.806}, "sites": [["Y", "2a", 0, 0, 0], ["Y", "2b", 0.5, 0, 0.281], ["Ga", "2a", 0, 0, 0.7183], ["Ge", "2b", 0.5, 0, 0.5639]], "relaxed_in": "r²SCAN", "starting_structure": "a calculated one from the Open Quantum Materials Database"}, "ground_state": {"method": "r²SCAN", "program": "dft", "energy_above_hull_meV_per_atom": 0, "magnetic_order": "antiferromagnetic"}, "notes_on_the_results": {"notes": ["With 2% less and more volume (steps of 0.02 in ln V), and the shape and atoms relaxed, in the same magnetic order, the pressure changes by +1.66 and −1.53 GPa, which is a bulk modulus of 79.7 GPa. Each 1% of volume changes a by 0.32%, b by 0.35% and c by 0.33%.", "The integral of the spin density's size, which is 0.16 μB per atom, changes by +1.04% when squeezed and by −0.79% when stretched, so d ln m/d ln V is −0.46.", "The remaining notes are on the crystal's structure and ground state.", "Only some starts reach its moments, and DFT often gives such a metal moments that the real one lacks, so this one's may not be real."]}, "run_times": {"this_property": ["r²SCAN relaxation in a fixed cell, 6 runs (8 atoms, 486 k-points, spin-polarised): from 20 s (1 step) to 60 s (3 steps) on 16 vCPUs (Intel Xeon), summing to 4.3 min."]}}